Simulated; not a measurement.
{"formula": "SrFe2As2", "space_group": "I4/mmm", "property": "relaxed structure and ground state", "method": {"name": "LAK", "program": "VASP 6.6.1", "in_general": "The crystal is relaxed with density functional theory in VASP, a plane-wave PAW code, using LAK, a meta-GGA functional, with spin. DFT starts from a learned potential's guess (PET-MAD or PET-OMat) where that lies near the starting structure, and from the starting structure too where the guess goes far. A few collinear magnetic orders are tried wherever a moment survives, and the relaxation keeps the starting symmetry unless such an order lowers it. All this is at 0 K, for perfectly ordered crystals, without zero-point energy, spin–orbit coupling, a Hubbard U or long-range dispersion forces. VASP gives the energies, forces and stresses, and our own optimiser moves the atoms and the cell, with the stress corrected for the finite cutoff."}, "structure": {"cell": {"a": 4.028, "c": 13.02}, "sites": [["Sr", "2a", 0, 0, 0], ["Fe", "4d", 0, 0.5, 0.25], ["As", "4e", 0, 0, 0.3623]], "relaxed_in": "LAK", "starting_structure": "a measured one from the Crystallography Open Database", "before_relaxation": {"space_group": "I4/mmm", "cell": {"a": 3.924, "c": 12.364}, "sites": [["Sr", "2a", 0, 0, 0], ["Fe", "4d", 0, 0.5, 0.25], ["As", "4e", 0, 0, 0.36]]}}, "values": {"volume_Å3_per_atom": 21.13, "density_g_per_cm3": 5.49, "formation_energy_eV_per_atom": -0.531, "band_gap_eV": 0.0, "magnetic_order": "antiferromagnetic", "net_spin_moment_μB_per_formula_unit": 0.0, "largest_atomic_spin_moment_μB": 3.12}, "measured": ["Measured at 297 K: a = 3.924 Å and c = 12.364 Å (Journal of Physics: Condensed Matter 20, 452201_1, 2008; COD 9016374). The relaxed volume is 11.0% larger. In the measured cell, the relaxed fractional coordinates put every atom within 0.03 Å of its measured place."], "notes_on_the_results": {"notes": ["Relaxed SrFe₂As₂: space group I4/mmm, 5 atoms in the primitive cell, 21.13 Å³ per atom, 5.49 g/cm³", "Neighbours: Sr has 8 As at 3.37 Å [SrAs₈ cube]. Fe has 4 As at 2.49 Å and 4 Fe at 2.85 Å [FeAs₄ tetrahedron]. As has 4 Fe at 2.49 Å and 4 Sr at 3.37 Å. The shortest Sr–Fe distance is 3.83 Å.", "Formation energy: −0.531 eV per atom, from fcc Sr (space group Fm-3m), ferromagnetic bcc Fe (space group Im-3m) and grey As (space group R-3m).", "Magnetism: antiferromagnetic, with no net moment. Spins are opposed in half of the Fe–Fe pairs at 2.85 Å and in all at 4.03 Å. The moments within atomic spheres, whose radii are about 0.4 of each atom's shortest bond and so grow with it, are Fe ±3.12 μB.", "This is the lowest state found from ten collinear starts. On the structure relaxed from parallel spins, rougher runs with fewer k-points give the states these energies in meV per Fe, by the share of Fe–Fe pairs that are opposed: this order (half at 2.80 Å, all at 3.95 Å and all at 6.66 Å), −151; half at 2.80 Å, all at 3.95 Å and half at 6.66 Å, −146; half at 2.80 Å, all at 3.95 Å and none at 6.66 Å, −141; 1/4 at 2.80 Å, half at 3.95 Å and none at 6.66 Å, −69; parallel, 0; all at 2.80 Å, none at 3.95 Å and none at 6.66 Å, +167. With each relaxed and with the full k-points, this state lies 210 meV per Fe below parallel spins. The list leaves out further states, from −55 up.", "This order strains the crystal by up to 2.5%, which is averaged out in the structure above.", "Band gap (LAK): none, as the valence and conduction bands overlap, by at least 0.10 eV. The density of states at the Fermi level, averaged over about 0.1 eV, is 0.04 per eV per atom."]}, "run_times": {"this_calculation": ["VASP, LAK single point, 13 runs: from 98 s (5 atoms, 75 k-points, spin-polarised, light settings) to 17 min (10 atoms, 128 k-points, spin-polarised, light settings) on 4 vCPUs (AMD EPYC), summing to 1.8 h.", "VASP, LAK single point, 5 runs (spin-polarised): from 8.2 min (10 atoms, 144 k-points, light settings) to 28 min (20 atoms, 108 k-points, light settings) on 16 vCPUs, summing to 85 min.", "The learned potential PET-OMat, finite-difference Hessian to precondition DFT's relaxation, 8 runs: from 8 s (5 atoms) to 10 s (20 atoms) on 4 vCPUs (AMD EPYC), summing to 76 s.", "VASP, LAK relaxation, 5 runs (spin-polarised): from 4.8 min (5 atoms, 243 k-points, 3 steps) to 28 min (10 atoms, 120 k-points, 5 steps) on 16 vCPUs, summing to 79 min.", "VASP, LAK relaxation, 2 runs (5 atoms, 243 k-points): 5.4 min (3 steps) and 15 min (7 steps) on 4 vCPUs (AMD EPYC).", "VASP, LAK relaxation (20 atoms, 64 k-points, spin-polarised, 6 steps): 89 min on 32 vCPUs (AMD EPYC).", "VASP, LAK single point with band energies (10 atoms, 200 k-points, bands at 460 k-points, spin-polarised): 70 min on 16 vCPUs (AMD EPYC).", "Together these used 119 vCPU-hours."]}}